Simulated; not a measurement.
{"formula": "Y2O2Te", "space_group": "Fddd", "property": "lattice thermal conductivity", "of": {"temperature_K": 600}, "method": {"name": "the phonons' Boltzmann equation with three-phonon, four-phonon and isotope scattering, and wave-like tunnelling between branches, on forces from r²SCAN", "program": "The DFT code, phono3py 4.13 and FourPhonon 1.3, with our own scripts for the force constants", "known_error": "In our test of r²SCAN near 300 K on 44 crystals that are bonded in three dimensions, it lay typically 13% above single crystals' measured values and 50% above polycrystals', and one in ten was off by a factor of 2."}, "notes": ["The crystal is taken as perfectly ordered, and any mixing of its elements on one kind of site, as in a solid solution, would usually lower the conductivity, and greatly if their masses differ widely.", "The conductivity is a mean over directions, for the perfect lattice as it is at 0 K, whether or not that survives to this temperature.", "The force constants were fitted to the forces in 128 randomly displaced supercells, with Born charges found by perturbation theory with r²SCAN.", "The strongest bonds set the cubic forces' share, which says little of a loosely held atom.", "The carriers' medians are weighted by the heat that each mode carries, and that of the free path needn't be the product of the other two. These medians follow whichever modes still carry the heat, so more scattering can raise them.", "Branches are counted from the lowest at each wavevector.", "The phonons' mesh has 900 wavevectors, and a listed mode's share of the heat is that of all its equivalent wavevectors together. The modes nearest Γ also stand for the longer waves that the mesh misses, so their shares, and those of the lowest frequencies, depend on the mesh.", "Tunnelling between branches is in the conductivity, and is left out of the shares of the heat and of the medians.", "Wavevectors q are in the reciprocal axes of the conventional cell.", "The values leave out spin–orbit coupling.", "The remaining notes are on the crystal's structure and ground state.", "The gap in r²SCAN is typically 20 to 30% too narrow, by our tests.", "With spin–orbit coupling a gap in r²SCAN is usually too narrow, so it needn't be nearer the real one than the gap without."], "caution": "The crystal's structure or ground state is in some doubt; see the notes after the results.", "structure": {"origin_choice": 2, "cell": {"a": 7.129, "b": 10.046, "c": 10.552}, "sites": [["Y", "16f", 0.125, 0.4454, 0.125], ["O", "16g", 0.125, 0.125, 0.4929], ["Te", "8a", 0.125, 0.125, 0.125]], "relaxed_in": "r²SCAN", "starting_structure": "a calculated one from the Alexandria database"}, "values": {"conductivity_W_per_m_K": 2.5, "conductivity_by_axis_W_per_m_K": {"a": 2.7, "b": 2.0, "c": 2.7}, "isotopically_pure_conductivity_W_per_m_K": 2.5, "conductivity_in_100_nm_grains_W_per_m_K": 2.1, "conductivity_by_axis_within_one_100_nm_grain_W_per_m_K": {"a": 2.3, "b": 1.7, "c": 2.4}, "frequency_below_which_heat_is_carried_in_100_nm_grains_cm-1": {"50%": 70, "90%": 204}, "percent_of_heat_by_the_lowest_three_branches_in_100_nm_grains": 57, "lattice_thermal_diffusivity_mm2_per_s": 1.2, "isochoric_heat_capacity_MJ_per_m3_K": 2.11, "heat_carriers": {"median_free_path_nm": 9.0, "median_speed_km_per_s": 2.3, "median_lifetime_ps": 4.3, "percent_of_heat_capacity_that_carries_half_the_heat": 2.3}, "frequency_below_which_heat_is_carried_cm-1": {"50%": 62, "90%": 189}, "percent_of_heat_by_frequency_cm-1": {"0 to 50": 37, "50 to 100": 34, "100 to 150": 11, "150 to 200": 8, "200 to 250": 3, "250 to 300": 1, "over 300": 5}, "percent_of_heat_by_branch": {"1": 22, "2": 21, "3": 20, "4": 6, "5": 4, "6": 1, "7 to 30": 26}, "modes_that_carry_the_most_heat": [{"branch": 3, "at": "q = (1/9, 0, 0)", "equivalent_wavevectors": 2, "frequency_cm-1": 25, "speed_km_per_s": 4.7, "lifetime_ps": 38, "percent_of_heat": 2.7}, {"branch": 3, "at": "q = (1/9, 1/5, 0)", "equivalent_wavevectors": 4, "frequency_cm-1": 44, "speed_km_per_s": 5.1, "lifetime_ps": 13, "percent_of_heat": 2.4}, {"branch": 3, "at": "q = (0, 0, 1/5)", "equivalent_wavevectors": 2, "frequency_cm-1": 34, "speed_km_per_s": 5.3, "lifetime_ps": 17, "percent_of_heat": 2.1}, {"branch": 3, "at": "q = (0, 1/5, 0)", "equivalent_wavevectors": 2, "frequency_cm-1": 38, "speed_km_per_s": 5.7, "lifetime_ps": 12, "percent_of_heat": 1.7}, {"branch": 1, "at": "q = (1/9, 0, 1/5)", "equivalent_wavevectors": 4, "frequency_cm-1": 20, "speed_km_per_s": 2.5, "lifetime_ps": 38, "percent_of_heat": 1.7}, {"branch": 2, "at": "q = (0, 1/5, 0)", "equivalent_wavevectors": 2, "frequency_cm-1": 17, "speed_km_per_s": 2.4, "lifetime_ps": 61, "percent_of_heat": 1.6}, {"branch": 1, "at": "q = (1/9, 0, 0)", "equivalent_wavevectors": 2, "frequency_cm-1": 13, "speed_km_per_s": 2.5, "lifetime_ps": 80, "percent_of_heat": 1.6}, {"branch": 3, "at": "q = (1/9, 0, 1/5)", "equivalent_wavevectors": 4, "frequency_cm-1": 46, "speed_km_per_s": 5.2, "lifetime_ps": 7.1, "percent_of_heat": 1.4}], "heat_capacity_weighted_anharmonic_linewidth_percent_of_frequency": 3.9, "cubic_forces_at_classical_thermal_displacements_percent_of_harmonic": 21, "four_phonon_percent_of_heat_carrying_phonons_scattering": 11, "tunnelling_percent_of_conductivity": 14}, "ground_state": {"method": "r²SCAN", "program": "dft", "energy_above_hull_meV_per_atom": 71, "magnetic_order": "none"}, "notes_on_the_results": {"notes": ["The conductivity would be 12% higher without four-phonon scattering, and 2% higher in the relaxation-time approximation.", "Our own correction for the longest sound waves, which phono3py's mesh samples poorly, gives 8% of the conductivity.", "The grains' walls are taken to scatter every phonon. The conductivity in grains includes 0.35 W/(m K) of tunnelling, which was calculated again with the walls' scattering added to the modes' widths. The values by axis within one grain include tunnelling.", "Tunnelling isn't calculated again for the mean values without four-phonon scattering and with one isotope of each element, but is held at 0.35 W/(m K).", "By the fitted force constants, the lowest optical mode at Γ is 58 cm⁻¹, moving the atoms mostly along a, with 56% of its kinetic energy on Te and 43% on Y; and the lowest mode of the waves that double the cell, at the zone-boundary point q = (0, 1, 0), is 40 cm⁻¹, with 53% of its kinetic energy on Te and 42% on Y. Under 40 cm⁻¹ the fit can be off by tens of cm⁻¹, and can hide a weak instability. A mode can be low because its atoms are heavy, so these shares needn't show which atom is held most loosely.", "A separate calculation of its harmonic spectrum, by frozen waves, found no imaginary mode at its own wavevectors.", "The remaining notes are on the crystal's structure and ground state.", "The crystal lies 71 meV per atom above another structure of this formula, one from the Materials Project in space group I4/mmm."]}, "run_times": {"this_property": ["Drawing of randomly displaced supercells: 2 s on 4 vCPUs (Intel Xeon).", "r²SCAN single point, 128 runs: from 8 s (30 atoms, 4 k-points) to 52 s (40 atoms, 2×2×2 k-mesh) on 4 vCPUs (Intel Xeon), summing to 49 min.", "r²SCAN single point, 4 runs: from 9 s (50 atoms, 9 k-points) to 22 s (30 atoms, 18 k-points) on 16 vCPUs, summing to 57 s.", "r²SCAN DFPT permittivity and Born charges with their ground state (10 atoms, 72 k-points, further k-points of its own for the field's response): 32 s on 16 vCPUs (Intel Xeon).", "phono3py and FourPhonon, phonon Boltzmann transport with three-phonon scattering and randomly sampled four-phonon processes, after a fit of force constants to given forces (10 atoms, 900 three-phonon q-points): 2.9 min on 16 vCPUs (AMD EPYC).", "Together these used 4.5 vCPU-hours."]}}